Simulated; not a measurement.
{"property": "hyperfine couplings of a paramagnetic defect, as ESR and ENDOR would see them", "host": "wurtzite GaN", "formula": "GaN", "defect": "P on a site of N next to an interstitial H", "symbol": "P_N–H_i", "charge": 0, "spin_S": "1/2", "method": "Every coupling is calculated by DFT, and not measured, in the plane-wave PAW program VASP 6.6.1 (a patched build), with the tensors as in Szász, Hornos, Marsman and Gali (Phys. Rev. B 88, 075202). Each is under its method's name: the screened hybrid HSE06; DD-PBE0, an unscreened hybrid with a share of 1/ε∞ = 0.184 of exact exchange (with ε∞ from r²SCAN in our DFT code); the meta-GGA r²SCAN; or the GGA PBEsol. With less exact exchange a trapped carrier tends to spread further. The cell has 156 sites, on r²SCAN's lattice from our DFT code, with one mean-value k-point, a cutoff of 405 eV and the PAW files Ga_d_GW, H, N and P_GW. The starting structure and the spin came from an earlier search over sites, shapes and spins, in r²SCAN and HSE06 in our DFT code. HSE06 relaxed it at that spin, aiming at forces under 0.05 eV/Å. Each method was then made self-consistent at that one structure and spin, from HSE06's orbitals. To show the one k-point's error, which is probably smaller in the hybrids, PBEsol was also run on a 2×2×2 Monkhorst–Pack mesh. The contact term includes VASP's perturbative term for the core's polarisation at N, which VASP finds with a GGA's potential in every method. It leaves out the frozen core's polarisation at Ga and P. The calculation is scalar-relativistic, with no spin–orbit coupling, and so has no g shift and no orbital term. It has no vibrations either. Nuclear spins, moments and abundances are from EasySpin's table, after Stone (IAEA INDC(NDS)-0658 and 0650).", "lab_check": "For nuclei other than transition-metal guests' own, the method passed its check against 73 measured couplings of 45 centres: HSE06's median error in a coupling's size was 7%, with 65 within 30%. DD-PBE0's was 7%, r²SCAN's 10% and PBEsol's 19%. HSE06's median error in 16 measured quadrupole couplings' sizes was 8%, and 58 of 71 centres had the point group of their source's model. Signs weren't checked, and many of the measured values were read from abstracts or from others' tables. Another 8 measured centres have no finished calculation.", "known_error": "In tests in HSE06 on a few centres, the largest coupling of the atom with the most spin changed by up to 7% in a cell twice as large (5 centres, in SiC, AlN, Si₃N₄ and HfO₂), by up to 3% with a higher cutoff and finer grids (9 centres), and by under 1% when relaxed further (10). In the first two of those tests, weaker couplings changed by up to 11% and 6%. All of those were at the Γ point. For five more centres in smaller cells of InGaZnO₄, In₂O₃ and ZnO, three of them at a mean-value point, the higher cutoff and finer grids changed none by over 4%. In narrower gaps the spin reaches further, and the errors are larger: for Se⁺ in Si, in PBEsol, 512 sites on a mesh changed the nearest Si's coupling by about 20%, and a weaker one by over a factor of two. Each PAW file was tested on a few small radicals or free ions, against all-electron X2C in PySCF in the same functional, with the coupling's operator by our own code. Each isotope below has VASP's error in a for the worst test with s-like spin, and for the worst with pure p or d spin, whose a comes from polarisation alone, where there was such a test. Those errors are percentages of the all-electron HSE06 value, and a positive one lies on the side away from zero. With p or d spin, much of r²SCAN's and PBEsol's difference from HSE06 in a is this error in the core's treatment, so b and the atoms' spins compare the functionals more fairly. The field gradients weren't tested in that way. Quadrupole couplings of B, Zn, Ga, Ge and In may be somewhat off. Searching 61 defects again, with three times the random moves, found a lower state at 7 of their 183 stable charges (4%).", "definitions": "Couplings are for H = S·A·I, with the state's whole spin S, and include the sign of the isotope's magnetic moment. The isotropic part a is the contact term. The axial part b is half of the dipolar principal value of largest size, so an axial tensor has a + 2b along its axis and a − b across it. At g = 2, 28.0 MHz splits a line by 1 mT. Vzz is the electric field gradient's principal value of largest size, and η is |Vxx − Vyy|/|Vzz|. In the methods other than HSE06, b and Vzz are from the principal values whose axes lie nearest to HSE06's. An atom's spin is the net spin, in electrons, of all the space that is nearer to it than to any other atom, so a vacancy's is shared among its neighbours. The parts by angular momentum are those within its PAW sphere, which misses much of a diffuse orbital and can take in some of a neighbour's. Places are in Å from the defect's middle. They and the axes are in the Cartesian frame of the primitive cell below. A small v is a vacancy.", "notes": ["In the search this charge was never the lowest, at any Fermi level in the gap, so it would be seen only out of equilibrium, as after light or irradiation."], "structure_in_HSE06": {"in_words": "One H lies between the sites, with 1 P at 1.69 Å, 3 Ga at 2.09 to 2.23 Å and 3 N at 2.31 to 2.50 Å. One P lies on a 4-fold site of N, with 1 H at 1.69 Å and 4 Ga at 2.22 to 2.27 Å. Those two atoms are 1.69 Å apart.", "atoms_as_element_x_y_z_spin": ["H 0.64 0.36 -0.42 0.36", "P -0.64 -0.36 0.42 0.16", "Ga -0.72 -0.41 -1.82 0.04", "Ga 1.12 -1.45 1.23 0.02", "Ga -0.70 1.71 1.23 0.02", "Ga 2.45 -0.39 -1.45 0.01", "Ga 0.88 2.33 -1.45 0.01", "Ga -2.48 -1.42 1.21 0.13", "N 2.59 -0.42 0.52 0.02", "N 0.93 2.46 0.52 0.02", "N 0.93 -1.36 -2.21 0.02", "N -0.71 1.49 -2.21 0.02", "Ga 2.48 1.44 1.13 0.00"]}, "spin_on_all_atoms_by_element": {"HSE06": {"Ga": 0.26, "H": 0.36, "N": 0.22, "P": 0.16}, "DD-PBE0": {"Ga": 0.26, "H": 0.35, "N": 0.23, "P": 0.16}, "r²SCAN": {"Ga": 0.26, "H": 0.35, "N": 0.24, "P": 0.15}, "PBEsol": {"Ga": 0.27, "H": 0.32, "N": 0.25, "P": 0.15}, "PBEsol on the mesh": {"Ga": 0.27, "H": 0.32, "N": 0.26, "P": 0.15}}, "isotopes": {"¹H": {"I": "1/2", "γ/2π_MHz/T": 42.577, "natural_abundance_percent": 99.9885, "tests_on_radicals": {"with s-like spin": {"all_electron_a_in_HSE06_MHz": 1440, "VASP's_error_percent": {"HSE06": 0, "r²SCAN": 1, "PBEsol": 0}}}}, "³¹P": {"I": "1/2", "γ/2π_MHz/T": 17.251, "natural_abundance_percent": 100.0, "tests_on_radicals": {"with s-like spin": {"all_electron_a_in_HSE06_MHz": 1159, "VASP's_error_percent": {"HSE06": 2, "r²SCAN": -4, "PBEsol": 3}}, "with pure p spin": {"all_electron_a_in_HSE06_MHz": 131, "VASP's_error_percent": {"HSE06": 14, "r²SCAN": -21, "PBEsol": 31}}, "VASP's_error_in_b_in_HSE06_percent": -1}}, "⁶⁹Ga": {"I": "3/2", "γ/2π_MHz/T": 10.248, "Q_barn": 0.171, "natural_abundance_percent": 60.108, "tests_on_radicals": {"with s-like spin": {"all_electron_a_in_HSE06_MHz": 1783, "VASP's_error_percent": {"HSE06": -1, "r²SCAN": -3, "PBEsol": 0}}, "with pure p spin": {"all_electron_a_in_HSE06_MHz": -310, "VASP's_error_percent": {"HSE06": 22, "r²SCAN": 31, "PBEsol": 5}}, "VASP's_error_in_b_in_HSE06_percent": -2}}, "¹⁴N": {"I": "1", "γ/2π_MHz/T": 3.078, "Q_barn": 0.02044, "natural_abundance_percent": 99.632, "tests_on_radicals": {"with s-like spin": {"all_electron_a_in_HSE06_MHz": 127, "VASP's_error_percent": {"HSE06": 2, "r²SCAN": 13, "PBEsol": 5}}, "with pure p spin": {"all_electron_a_in_HSE06_MHz": 26.2, "VASP's_error_percent": {"HSE06": 6, "r²SCAN": 67, "PBEsol": 22}}, "VASP's_error_in_b_in_HSE06_percent": 3}}}, "about_the_shells": "No symmetry was imposed on the runs. The approximate point group has those of the crystal's operations that keep the nearby atoms within 0.07 Å (0.2 Å in a flexible network, if its bonds match), and the main spins and their couplings within 15%, in HSE06 or on a mesh if one was run. Spins and tensors are averaged over it, since the supercell and its k-point often have less symmetry than the defect. Where they split like nuclei by more than that, the group found is too low. A shell is the nuclei of one element that lie about as far from the defect's middle and whose principal values match within about 5% of the largest, by symmetry or by chance. Its values are their mean, and its place, neighbours and axis are those of one of them. Only the defect's own atoms, those with the most spin and the most strongly coupled are given, and none that lies nearly as close to the defect's image in the next cell. The values are for one frozen structure, whose spin can be gathered on fewer atoms than ESR finds. A real centre that hops or tunnels between like distortions shows their average, and one on another of the host's sites may differ.", "approximate_point_group": "Cs", "shells": [{"nucleus": "¹H", "count": 1, "role": "the defect's own and the one with the most spin in HSE06", "place_Å": "0.64 0.36 -0.42", "neighbours": "1 P at 1.69 Å", "spin_on_each_atom": {"HSE06": 0.36, "DD-PBE0": 0.353, "r²SCAN": 0.354, "PBEsol": 0.323, "PBEsol on the mesh": 0.324}, "spin_in_its_sphere_in_HSE06": {"s": 0.18, "p": 0.001}, "isotropic_a_MHz": {"HSE06": 700, "DD-PBE0": 684, "r²SCAN": 723, "PBEsol": 595, "PBEsol on the mesh": 599}, "axial_b_MHz": {"HSE06": 1.97, "DD-PBE0": 2.02, "r²SCAN": 2.38, "PBEsol": 2.39, "PBEsol on the mesh": 2.39}, "principal_values_in_HSE06_MHz": [703, 699, 696]}, {"nucleus": "³¹P", "count": 1, "role": "the defect's own", "place_Å": "-0.64 -0.36 0.42", "from_the_nearest_atom_with_the_most_spin_Å": 1.69, "neighbours": "1 H at 1.69 Å and 4 Ga at 2.22 to 2.27 Å", "spin_on_each_atom": {"HSE06": 0.156, "DD-PBE0": 0.156, "r²SCAN": 0.15, "PBEsol": 0.152, "PBEsol on the mesh": 0.153}, "spin_in_its_sphere_in_HSE06": {"s": 0.014, "p": 0.038, "d": 0.043}, "isotropic_a_MHz": {"HSE06": 290, "DD-PBE0": 290, "r²SCAN": 315, "PBEsol": 294, "PBEsol on the mesh": 297}, "axial_b_MHz": {"HSE06": 29.3, "DD-PBE0": 29.7, "r²SCAN": 27.2, "PBEsol": 29.8, "PBEsol on the mesh": 29.7}, "principal_values_in_HSE06_MHz": [348, 264, 257], "axis_of_b_in_HSE06": "-0.55 -0.32 0.77"}, {"nucleus": "⁶⁹Ga", "count": 1, "place_Å": "-2.48 -1.42 1.21", "from_the_nearest_atom_with_the_most_spin_Å": 3.95, "neighbours": "3 N at 1.93 to 1.94 Å and 1 P at 2.27 Å", "spin_on_each_atom": {"HSE06": 0.131, "DD-PBE0": 0.129, "r²SCAN": 0.129, "PBEsol": 0.122, "PBEsol on the mesh": 0.122}, "spin_in_its_sphere_in_HSE06": {"s": 0.036, "p": 0.073, "d": 0.008}, "isotropic_a_MHz": {"HSE06": 671, "DD-PBE0": 668, "r²SCAN": 689, "PBEsol": 673, "PBEsol on the mesh": 675}, "axial_b_MHz": {"HSE06": 47.9, "DD-PBE0": 47.3, "r²SCAN": 47.4, "PBEsol": 43.5, "PBEsol on the mesh": 43.6}, "principal_values_in_HSE06_MHz": [767, 623, 623], "axis_of_b_in_HSE06": "0.83 0.48 -0.28", "quadrupole_coupling_eQVzz/h_MHz": {"HSE06": 12.4, "DD-PBE0": 12.5, "r²SCAN": 11.5, "PBEsol": 12.9, "PBEsol on the mesh": 12.7}, "η_in_HSE06": 0.11}, {"nucleus": "⁶⁹Ga", "count": 1, "place_Å": "-0.72 -0.41 -1.82", "from_the_nearest_atom_with_the_most_spin_Å": 2.09, "neighbours": "3 N at 1.92 to 1.94 Å, 1 H at 2.09 Å and 1 P at 2.24 Å", "spin_on_each_atom": {"HSE06": 0.039, "DD-PBE0": 0.038, "r²SCAN": 0.037, "PBEsol": 0.036, "PBEsol on the mesh": 0.036}, "spin_in_its_sphere_in_HSE06": {"s": 0.008, "p": 0.015, "d": 0.009}, "isotropic_a_MHz": {"HSE06": 147, "DD-PBE0": 144, "r²SCAN": 146, "PBEsol": 137, "PBEsol on the mesh": 141}, "axial_b_MHz": {"HSE06": 11.8, "DD-PBE0": 11.5, "r²SCAN": 11.7, "PBEsol": 10.2, "PBEsol on the mesh": 10.2}, "principal_values_in_HSE06_MHz": [171, 137, 133], "axis_of_b_in_HSE06": "-0.26 -0.15 0.95", "quadrupole_coupling_eQVzz/h_MHz": {"HSE06": 18.0, "DD-PBE0": 17.8, "r²SCAN": 16.8, "PBEsol": 17.0, "PBEsol on the mesh": 17.0}, "η_in_HSE06": 0.22}, {"nucleus": "⁶⁹Ga", "count": 2, "place_Å": "1.12 -1.45 1.23", "from_the_nearest_atom_with_the_most_spin_Å": 2.51, "neighbours": "3 N at 1.93 Å and 1 P at 2.22 Å", "spin_on_each_atom": {"HSE06": 0.018, "DD-PBE0": 0.018, "r²SCAN": 0.018, "PBEsol": 0.018, "PBEsol on the mesh": 0.017}, "spin_in_its_sphere_in_HSE06": {"s": 0.006, "p": 0.011}, "isotropic_a_MHz": {"HSE06": 111, "DD-PBE0": 110, "r²SCAN": 112, "PBEsol": 104, "PBEsol on the mesh": 103}, "axial_b_MHz": {"HSE06": 7.47, "DD-PBE0": 7.4, "r²SCAN": 7.53, "PBEsol": 7.01, "PBEsol on the mesh": 7.01}, "principal_values_in_HSE06_MHz": [126, 103, 103], "axis_of_b_in_HSE06": "0.62 -0.60 0.51", "quadrupole_coupling_eQVzz/h_MHz": {"HSE06": 4.77, "DD-PBE0": 4.67, "r²SCAN": 3.75, "PBEsol": 4.41, "PBEsol on the mesh": 4.29}, "η_in_HSE06": 0.37}, {"nucleus": "⁶⁹Ga", "count": 2, "place_Å": "2.45 -0.39 -1.45", "from_the_nearest_atom_with_the_most_spin_Å": 2.22, "neighbours": "4 N at 1.95 to 1.97 Å and 1 H at 2.22 Å", "spin_on_each_atom": {"HSE06": 0.008, "DD-PBE0": 0.009, "r²SCAN": 0.007, "PBEsol": 0.011, "PBEsol on the mesh": 0.011}, "spin_in_its_sphere_in_HSE06": {"s": -0.002, "p": 0.001, "d": 0.009}, "isotropic_a_MHz": {"HSE06": -43.2, "DD-PBE0": -39.8, "r²SCAN": -44.0, "PBEsol": -21.1, "PBEsol on the mesh": -21.2}, "axial_b_MHz": {"HSE06": 5.28, "DD-PBE0": 5.36, "r²SCAN": 5.23, "PBEsol": 5.79, "PBEsol on the mesh": 5.79}, "principal_values_in_HSE06_MHz": [-49.1, -47.8, -32.6], "axis_of_b_in_HSE06": "0.85 -0.38 -0.37", "quadrupole_coupling_eQVzz/h_MHz": {"HSE06": 4.83, "DD-PBE0": 4.73, "r²SCAN": 4.75, "PBEsol": 4.24, "PBEsol on the mesh": 4.31}, "η_in_HSE06": 0.1}, {"nucleus": "⁶⁹Ga", "count": 2, "place_Å": "4.16 -1.33 1.14", "from_the_nearest_atom_with_the_most_spin_Å": 4.21, "neighbours": "4 N at 1.91 to 1.96 Å", "spin_on_each_atom": {"HSE06": 0.005, "DD-PBE0": 0.005, "r²SCAN": 0.005, "PBEsol": 0.006, "PBEsol on the mesh": 0.006}, "spin_in_its_sphere_in_HSE06": {"s": 0.002, "p": 0.003, "d": 0.001}, "isotropic_a_MHz": {"HSE06": 34.3, "DD-PBE0": 36.0, "r²SCAN": 39.9, "PBEsol": 45.6, "PBEsol on the mesh": 42.2}, "axial_b_MHz": {"HSE06": 2.29, "DD-PBE0": 2.31, "r²SCAN": 2.42, "PBEsol": 2.36, "PBEsol on the mesh": 2.41}, "principal_values_in_HSE06_MHz": [38.9, 32.0, 32.0], "axis_of_b_in_HSE06": "0.91 -0.38 0.17", "quadrupole_coupling_eQVzz/h_MHz": {"HSE06": 6.46, "DD-PBE0": 6.43, "r²SCAN": 6.42, "PBEsol": 6.24, "PBEsol on the mesh": 6.3}, "η_in_HSE06": 0.48}, {"nucleus": "¹⁴N", "count": 1, "place_Å": "-2.32 -1.33 3.13", "from_the_nearest_atom_with_the_most_spin_Å": 4.93, "neighbours": "4 Ga at 1.94 to 1.96 Å", "spin_on_each_atom": {"HSE06": 0.039, "DD-PBE0": 0.04, "r²SCAN": 0.042, "PBEsol": 0.042, "PBEsol on the mesh": 0.042}, "spin_in_its_sphere_in_HSE06": {"s": 0.005, "p": 0.024}, "isotropic_a_MHz": {"HSE06": 14.2, "DD-PBE0": 14.3, "r²SCAN": 16.2, "PBEsol": 15.6, "PBEsol on the mesh": 15.5}, "core's_part_of_a_in_HSE06_MHz": -1.64, "axial_b_MHz": {"HSE06": 1.88, "DD-PBE0": 1.91, "r²SCAN": 2.01, "PBEsol": 1.87, "PBEsol on the mesh": 1.87}, "principal_values_in_HSE06_MHz": [17.9, 12.3, 12.2], "axis_of_b_in_HSE06": "-0.40 -0.23 0.88", "quadrupole_coupling_eQVzz/h_MHz": {"HSE06": 0.37, "DD-PBE0": 0.36, "r²SCAN": 0.36, "PBEsol": 0.34, "PBEsol on the mesh": 0.35}, "η_in_HSE06": 0.57}], "agreement_between_methods": {"about": "Each is against HSE06. The overlap is 1 − Σ|s − s′|/Σ(|s| + |s′|) over all atoms, and is 1 where their spins are the same. The counts and the mean are over the shells above that have a principal value of 5 MHz or more in HSE06, and the mean is of the changes' sizes, in the principal value whose axis lies nearest to that of HSE06's largest.", "DD-PBE0": {"overlap_of_the_atoms'_spins": 0.99, "shells_with_the_same_sign_of_a": "8 of 8", "same_strongest_shell": true, "mean_change_in_the_largest_principal_value_percent": 2}, "r²SCAN": {"overlap_of_the_atoms'_spins": 0.98, "shells_with_the_same_sign_of_a": "8 of 8", "same_strongest_shell": true, "mean_change_in_the_largest_principal_value_percent": 5}, "PBEsol": {"overlap_of_the_atoms'_spins": 0.95, "shells_with_the_same_sign_of_a": "8 of 8", "same_strongest_shell": true, "mean_change_in_the_largest_principal_value_percent": 14}}, "host_crystal": {"space_group": "P6_3mc", "primitive_cell_Å": ["3.1839 0.0000 0.0000", "-1.5920 2.7574 0.0000", "0.0000 0.0000 5.1846"], "supercell_matrix": [[3, -1, 1], [-2, -3, 2], [1, -2, -2]], "nearest_image_Å": 12.6}, "run_times": ["a rough start in PBEsol or PBEsol+U, an HSE06 relaxation, and the couplings in HSE06 and then in the three other methods, and in PBEsol on a mesh, in VASP (157 atoms): 11,820 s on 32 vCPUs (Intel Xeon)."]}